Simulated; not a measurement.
{"formula": "C2H9BKN", "space_group": "P2_1/c", "property": "effective masses", "method": {"name": "r²SCAN+rVV10 without spin–orbit coupling or phonons, as the bare bands' conductivity masses, averaged over each edge's carriers at 300 K", "program": "The DFT code and BoltzTraP2 26.3.1", "known_error": "We have no test on bands as narrow as its holes', whose masses depend strongly on the functional, and whose real carriers often hop as small polarons, while in our tests the electrons' masses of 12 semiconductors were 8% off HSE06's."}, "notes": ["The layers lie in the bc plane.", "A carrier's mass is the harmonic mean over directions.", "The distance to the next band is the least at one k-point, among the states within 0.1 eV of the edge.", "Values are capped at 50 mₑ. A heavier mass is only rough, and the interpolation's noise can make it far too light.", "Coordinates of k are in the reciprocal axes of the conventional cell.", "The remaining notes are on the crystal's structure and ground state.", "The gap in r²SCAN+rVV10 is typically 20 to 30% too narrow, by our tests."], "structure": {"cell": {"a": 10.645, "b": 5.347, "c": 9.373, "beta": 95.32}, "sites": [["K", "4e", 0.1387, 0.0264, 0.1841], ["B", "4e", 0.1524, 0.4984, 0.3454], ["C", "4e", 0.3493, 0.1884, 0.9624], ["C", "4e", 0.3632, 0.5868, 0.2664], ["N", "4e", 0.2856, 0.0976, 0.8294], ["H", "4e", 0.092, 0.1617, 0.905], ["H", "4e", 0.0971, 0.5396, 0.2257], ["H", "4e", 0.1509, 0.6958, 0.4172], ["H", "4e", 0.2925, 0.1671, 0.5081], ["H", "4e", 0.3201, 0.6427, 0.1606], ["H", "4e", 0.3679, 0.039, 0.0438], ["H", "4e", 0.377, 0.7578, 0.3333], ["H", "4e", 0.4413, 0.2296, 0.4459], ["H", "4e", 0.4572, 0.5125, 0.2519]], "relaxed_in": "r²SCAN+rVV10", "starting_structure": "a measured one from the Crystallography Open Database"}, "values": {"electron_mass_mₑ": 0.82, "electron_masses_by_direction_mₑ": {"at 8° from the normal to the ab plane": 0.6, "along b": 0.71, "at 8° from a": 1.8}, "electron_mass_within_layers_mₑ": 0.66, "electron_density_of_states_mass_mₑ": 0.88, "effective_density_of_conduction_states_at_300_K_per_cm3": 2.1e+19, "conduction_bottom_at": "Γ", "distance_to_the_next_conduction_band_eV": 0.26, "hole_mass_mₑ": 8.0, "hole_masses_by_direction_mₑ": {"along c": 3.8, "along b": 10, "normal to the bc plane": "over 50"}, "hole_mass_within_layers_mₑ": 5.5, "hole_density_of_states_mass_mₑ": 10, "effective_density_of_valence_states_at_300_K_per_cm3": 8.2e+20, "valence_top_at": "zone-boundary point k = (0, 0.5, 0)", "distance_to_the_next_valence_band_eV": 0.0}, "ground_state": {"method": "r²SCAN+rVV10", "program": "dft", "energy_above_hull_meV_per_atom": 138, "magnetic_order": "none"}, "notes_on_the_results": {"notes": ["Holes, whose edge lies at the zone-boundary point k = (0, 0.5, 0): 3.83 mₑ along c, 9.97 along b and 71 normal to the bc plane, with a harmonic mean of 7.99. Within the layers the mass runs from 3.83 mₑ along c to 9.97 along b, with a harmonic mean of 5.53. Their density-of-states mass, with all bands and valleys, is 10.2 mₑ. Two bands meet at the edge.", "The remaining notes are on the crystal's structure and ground state.", "Its volume ends 7% smaller than in the measured structure from which it began. The calculation leaves out thermal and zero-point expansion."]}, "run_times": {"this_property": ["r²SCAN+rVV10 single point with band energies, 6 runs (56 atoms, 24 k-points): from 8 s (bands at 1 k-point) to 32 s (bands at 320 k-points) on 16 vCPUs (AMD EPYC), summing to 2.2 min.", "BoltzTraP2, band interpolation and Boltzmann transport (56 atoms, 6 bands, 446 irreducible k-points): 3 s on 4 vCPUs (Intel Xeon).", "Together these used 36 vCPU-minutes."]}}